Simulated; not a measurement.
{"formula": "WNi14Al", "space_group": "P4/mmm", "property": "magnetic ground state among collinear orders", "method": {"name": "r²SCAN", "program": "dft", "known_error": "On metals of V to Ni other than oxides and halides in our tests, it told rightly whether a magnet has a net moment or is an antiferromagnet in 82 of 96, made strong magnets' net moments 14% too large on average, and gave moments to 13 of 22 that have no magnetic order. Its competing phases and elements may have used any of our builds. Put on one zero, their energies agreed within 0.13 meV per atom in nine of ten, but about one magnetic run in fifty ended in another state."}, "notes": ["The moments are spins alone, and a site's is that within a sphere whose radius is about 0.4 of its atom's shortest bond.", "A label such as Ni1 counts that element's sites, in the structure's order.", "The values with spin–orbit coupling rest on a further run, with no atom moved and the spins started along c. All the others leave it out.", "Moments that are too large can reverse the polarisation's sign, as they do in iron.", "In our tests r²SCAN made most magnetic metals' net moments too large, a few by over half. A weak moment can be several times too large, and even a large one may not be real."], "caution": "Some of these results are doubtful; see the notes after them.", "values": {"magnetic_order": "ferromagnetic", "kind_of_order_is_decided_in_this_method": true, "net_moment_μB_per_formula_unit": 5.91, "magnetisation_T": 0.39, "site_moments_μB": {"W": -0.09, "Ni1": 0.97, "Ni2": 0.76, "Ni3": 0.71, "Ni4": 0.12, "Ni5": 0.41}, "with_spin_orbit": {"sizes_of_spin_moments_μB": {"Ni": {"from": 0.13, "to": 0.97}}, "net_spin_moment_μB_per_formula_unit": 5.94}, "without_it_on_the_same_k_points": {"sizes_of_spin_moments_μB": {"Ni": {"from": 0.13, "to": 0.98}}, "net_spin_moment_μB_per_formula_unit": 5.95}, "list_of_orders": [{"order": "parallel spins with another filling of the orbitals", "energy_meV_per_magnetic_atom": -7.8}, {"order": "parallel spins", "energy_meV_per_magnetic_atom": 0}, {"order": "spins opposed in none of the Ni2–Ni5 pairs at 2.46 Å, none of the Ni1–Ni3 pairs at 2.49 Å and all of the Ni5–Ni5 pairs at 3.57 Å", "energy_meV_per_magnetic_atom": 7.2}, {"order": "spins opposed in all of the Ni2–Ni5 pairs at 2.46 Å, half of the Ni1–Ni3 pairs at 2.49 Å and none of the Ni5–Ni5 pairs at 3.57 Å (0.2 to 0.9 μB on only half of the Ni)", "energy_meV_per_magnetic_atom": 94}]}, "structure": {"cell": {"a": 4.986, "c": 7.02}, "sites": [["W", "1a", 0, 0, 0], ["Ni", "1b", 0, 0, 0.5], ["Ni", "1d", 0.5, 0.5, 0.5], ["Ni", "2e", 0, 0.5, 0.5], ["Ni", "2f", 0, 0.5, 0], ["Ni", "8r", 0.2506, 0.2506, 0.2543], ["Al", "1c", 0.5, 0.5, 0]], "relaxed_in": "r²SCAN", "starting_structure": "a calculated one from the Alexandria database"}, "ground_state": {"method": "r²SCAN", "program": "dft", "energy_above_hull_meV_per_atom": 31}, "notes_on_the_results": {"notes": ["By their coarse meshes of k-points, the list's energies can be several meV off.", "The polarisation is averaged over about 0.1 eV, and is negative since it favours the minority spin.", "This is the lowest state found from 59 collinear starts. The list's distances and energies, per magnetic atom, are from rougher runs with fewer k-points, on the structure relaxed from parallel spins. With the two compared states relaxed and with the full k-points, the best other state lies 6.9 meV per magnetic atom higher. The list leaves out further states, from +104 up. The atoms that count as magnetic here are 2/7 of the Ni."]}}